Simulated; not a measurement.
{"material": "amorphous SiO₂/largely crystalline HfO₂ with an oxide layer of Hg, at 10.9×10¹⁴ cations/cm²", "family": "thinner and thicker dipole layers between amorphous silica and largely crystalline hafnia", "design": {"dopant": "Hg", "codopant": null, "share": 50, "cations": 12}, "added_cations_1e14_per_cm2": {"Hg": 10.88}, "method": "Learned potentials made this structure. NEP89 quenched the two films, and PET-MAD relaxed them, and then, with every mass set to 25 u, melted the middle of the stack at 5000 K, held it at 3200 K for 4.5 ps, cooled it to 1400 K in 9 ps and then to 100 K, and relaxed it. r²SCAN at 500 eV (PAW, Γ point, dipole correction) then relaxed it for up to 12 steps, towards 0.12 eV/Å. Atoms tagged 0 stayed where the potentials put them, and those tagged 2 moved as one body. The undoped stacks' and crystalline oxides' values were calculated beforehand in the DFT code, with the same PAW files. A threshold shift is the vacuum step of a blank, which is the same stack with a layer of HfO₂, less this stack's. The blank's layer has as many cations as this one. What HSE06 adds to the blank is taken from a blank with eight. No cell was tested for whether bonds still join the silica to the hafnia.", "check_against_measurements": "At this dose the method failed its check. With La, Al and Y, mean shifts from the blank were 0.37 V off, where predicting no shift gives 0.29, though the three came out in the measured order. From the stack with no layer, which wasn't the check's zero, they were 0.20 V off. The measured values were interpolated or scaled from other doses, and the other elements and quantities are unchecked at this one. No measured shift was compared for Hg.", "limits": "There is no silicon channel, gate metal or fixed charge, and the layer was put at the interface by hand. The potentials have no explicit long-range electrostatics. PET-MAD's energies favour large dipoles more than r²SCAN's do, so it probably exaggerates differences between layers. The slab's free faces can set its gap. The melt's height is fixed by an assumed volume for each oxide, which the added thickness mostly repeats.", "note": "This is one small glass. Its step scatters from glass to glass by 0.6 to 1.2 V, depending on the layer, so only the mean of many is a prediction. A state's shares are as the DFT code divides it among the atoms, and another division would give other shares.", "zero_of_the_shifts": "The blank only adds HfO₂ to HfO₂, which should shift nothing, yet its vacuum step lies 0.41 ± 0.05 V from that of the stack with no layer, for an unknown cause. So the zero of these shifts is unsure by about that much, and those from the blank were mostly more negative than the measured ones.", "left_out_of_the_mean_because": "the gap was under 0.2 eV", "r2SCAN": {"vacuum_step_hafnia_less_silica_eV": -0.533, "slab_gap_eV": 0.112, "highest_filled_state_shares": {"Si": 0.0, "O": 0.9, "Hf": 0.03, "Hg": 0.07}, "lowest_empty_state_shares": {"Si": 0.0, "O": 0.88, "Hf": 0.03, "Hg": 0.09}, "threshold_shift_V": -1.612, "largest_force_left_eV_per_angstrom": 0.194, "dopants": {"Hg": {"effective_coordination_number": 2.34, "oxygen_bond_angstrom": 2.102, "share_of_its_oxygens_on_Si": 0.27, "share_of_its_oxygens_on_Hf": 0.68}}, "Si_O_Si_bridges": 44, "oxygens_on_one_Si": 8, "O_O_bonds": 0}, "structure_from_the_learned_potentials": {"cell_angstrom": [10.5, 10.5, 30.0], "elements": "Si O O Si O O Si O O O O O O O O O O O Si Si O Si O O O O Si Si O O Si O O Si Si O Si O Si Si O O O O Si Si O O O O O O O Si Si O O O Si Si Si O O Si O O O Si O O O Si O Hf Hf O Hf O O O Hf O O Hf O O O O O O Hf Hf Hf O O O O Hf O Hf Hf O O Hf Hf O O Hf O Hf Hf O Hf O Hf O Hf O O O O O Hf O O Hf O O O Hf O O O O O O O O O O O Hf O Hf O Hg O Hg O Hg O O Hg Hg Hg O Hg O Hg O Hg Hg O O O Hg O Hg", "tags": "110110010111001001101111011001000100010100000111100100100011011010001010111222122112212221121211222211121221122221121111221122121121211221221112111111111111111111111111", "positions_angstrom": [[3.885, 9.668, 11.434], [3.495, 6.912, 9.468], [6.627, 9.704, 5.281], [8.853, 0.754, 10.838], [7.442, 6.648, 12.091], [6.718, 4.893, 7.475], [4.509, 2.993, 8.188], [5.895, 2.915, 9.04], [7.6, 8.615, 7.572], [7.983, 1.392, 14.758], [5.166, 5.878, 11.131], [7.966, 10.217, 9.883], [5.556, 5.339, 5.137], [1.045, 4.351, 5.798], [4.111, 9.884, 9.807], [8.348, 3.036, 8.138], [1.243, 9.675, 5.412], [7.368, 4.958, 9.948], [0.948, 5.608, 10.997], [0.204, 8.68, 6.188], [3.776, 8.066, 11.765], [7.662, 2.195, 13.346], [2.469, 10.376, 11.906], [0.767, 6.674, 9.752], [4.457, 6.346, 7.257], [7.872, 1.218, 12.034], [3.732, 6.629, 11.036], [7.862, 9.688, 6.357], [9.864, 2.401, 6.101], [0.67, 4.07, 10.504], [4.021, 10.445, 8.297], [7.293, 3.114, 5.689], [2.915, 6.08, 5.164], [0.486, 2.695, 9.682], [3.371, 5.82, 8.32], [4.822, 3.277, 6.608], [7.117, 3.914, 8.718], [10.18, 0.054, 11.537], [1.555, 5.878, 6.054], [6.703, 6.253, 10.724], [3.652, 4.265, 8.737], [3.831, 10.454, 5.177], [1.917, 5.953, 7.635], [3.85, 1.557, 8.387], [6.113, 4.17, 6.136], [1.201, 0.06, 10.923], [6.731, 7.656, 9.84], [8.332, 8.844, 13.935], [10.097, 7.24, 17.715], [1.891, 1.73, 6.03], [5.171, 9.845, 7.316], [1.461, 1.462, 10.136], [8.015, 0.734, 6.846], [0.844, 2.901, 6.534], [8.309, 1.68, 16.358], [9.223, 9.119, 5.679], [2.683, 10.059, 7.462], [0.941, 3.118, 8.148], [0.307, 8.152, 9.261], [7.828, 8.691, 9.214], [2.395, 0.167, 5.975], [2.515, 5.68, 11.491], [5.027, 10.315, 12.324], [8.362, 2.306, 6.667], [1.232, 9.195, 10.063], [4.749, 7.971, 5.258], [0.517, 7.113, 5.796], [4.431, 6.442, 5.643], [9.247, 8.062, 9.654], [0.293, 8.938, 7.795], [9.517, 2.01, 10.023], [5.069, 9.499, 5.716], [5.716, 8.081, 15.467], [10.406, 3.658, 17.934], [6.89, 4.604, 17.525], [3.788, 9.113, 23.043], [4.906, 7.364, 23.332], [6.271, 0.362, 24.804], [2.366, 6.138, 14.656], [3.787, 5.618, 23.044], [4.904, 0.363, 23.329], [4.935, 4.507, 16.674], [7.558, 0.278, 20.629], [7.569, 9.107, 24.433], [3.788, 2.115, 23.042], [8.852, 4.881, 18.308], [9.039, 5.61, 23.044], [6.315, 2.107, 22.846], [8.714, 0.357, 24.855], [2.271, 7.241, 17.332], [9.221, 0.112, 19.387], [2.321, 9.112, 24.437], [8.768, 6.738, 19.261], [3.464, 3.865, 24.856], [0.197, 8.134, 15.053], [1.188, 5.083, 18.835], [8.713, 3.856, 24.854], [4.903, 3.866, 23.33], [8.718, 7.359, 24.861], [7.566, 2.107, 24.43], [1.2, 7.936, 18.871], [7.456, 6.949, 20.87], [2.454, 3.448, 20.907], [2.318, 2.114, 24.432], [1.726, 5.407, 20.725], [1.022, 3.864, 24.806], [9.04, 9.107, 23.043], [3.57, 9.216, 20.555], [6.701, 4.07, 19.558], [10.158, 7.359, 23.335], [10.154, 3.859, 23.331], [1.069, 9.102, 22.853], [7.569, 5.608, 24.433], [9.677, 2.119, 19.205], [6.739, 8.875, 20.734], [3.47, 7.366, 24.863], [3.986, 2.107, 20.684], [10.402, 6.827, 20.407], [5.346, 9.174, 19.32], [2.285, 7.601, 20.611], [6.317, 9.105, 22.849], [6.276, 7.359, 24.806], [1.01, 6.617, 16.031], [5.029, 3.805, 21.323], [6.272, 3.862, 24.804], [2.318, 5.614, 24.436], [2.448, 0.704, 20.683], [1.065, 2.107, 22.848], [1.556, 2.546, 18.519], [0.81, 2.137, 20.664], [6.316, 5.609, 22.848], [8.68, 3.436, 13.103], [1.066, 5.608, 22.85], [0.001, 3.92, 21.218], [10.208, 0.468, 21.169], [3.464, 0.365, 24.854], [9.038, 2.106, 23.04], [2.872, 9.287, 18.696], [1.027, 7.358, 24.811], [1.023, 0.364, 24.805], [4.885, 0.251, 21.272], [5.681, 5.642, 20.506], [4.976, 7.631, 21.251], [10.154, 0.358, 23.331], [0.312, 9.717, 18.673], [2.414, 0.696, 18.061], [6.484, 6.294, 18.595], [9.696, 7.706, 12.889], [8.255, 8.748, 19.279], [6.625, 9.444, 13.135], [7.196, 2.611, 17.042], [9.766, 2.381, 16.427], [9.935, 4.04, 14.528], [5.349, 3.446, 15.018], [5.503, 8.529, 17.414], [6.094, 2.624, 13.357], [9.429, 9.323, 16.086], [4.362, 2.123, 18.804], [7.338, 5.979, 13.969], [7.604, 5.241, 15.763], [2.654, 1.555, 15.216], [3.372, 4.147, 18.196], [10.493, 5.942, 12.227], [0.458, 4.662, 16.157], [8.403, 0.258, 17.204], [4.046, 7.072, 15.04], [3.754, 5.598, 19.903], [7.075, 2.242, 20.309]]}, "structure_after_r2SCAN": {"cell_angstrom": [10.5, 10.5, 30.0], "elements": "Si O O Si O O Si O O O O O O O O O O O Si Si O Si O O O O Si Si O O Si O O Si Si O Si O Si Si O O O O Si Si O O O O O O O Si Si O O O Si Si Si O O Si O O O Si O O O Si O Hf Hf O Hf O O O Hf O O Hf O O O O O O Hf Hf Hf O O O O Hf O Hf Hf O O Hf Hf O O Hf O Hf Hf O Hf O Hf O Hf O O O O O Hf O O Hf O O O Hf O O O O O O O O O O O Hf O Hf O Hg O Hg O Hg O O Hg Hg Hg O Hg O Hg O Hg Hg O O O Hg O Hg", "tags": "110110010111001001101111011001000100010100000111100100100011011010001010111222122112212221121211222211121221122221121111221122121121211221221112111111111111111111111111", "positions_angstrom": [[3.905, 9.619, 11.43], [3.501, 6.91, 9.468], [6.627, 9.704, 5.281], [8.928, 0.713, 10.757], [7.416, 6.69, 12.081], [6.718, 4.893, 7.475], [4.509, 2.993, 8.188], [5.891, 2.925, 9.046], [7.6, 8.615, 7.572], [8.412, 1.377, 14.611], [5.184, 5.834, 11.099], [8.006, 10.177, 9.851], [5.556, 5.339, 5.137], [1.045, 4.351, 5.798], [4.162, 9.898, 9.826], [8.348, 3.036, 8.138], [1.243, 9.675, 5.412], [7.396, 4.955, 9.948], [0.983, 5.553, 10.961], [0.204, 8.68, 6.188], [3.804, 8.028, 11.744], [7.904, 2.177, 13.265], [2.504, 10.341, 11.902], [0.776, 6.635, 9.741], [4.457, 6.346, 7.257], [7.963, 1.235, 11.929], [3.753, 6.585, 11.026], [7.862, 9.688, 6.357], [9.864, 2.401, 6.101], [0.688, 4.011, 10.517], [4.021, 10.445, 8.297], [7.293, 3.114, 5.689], [2.915, 6.08, 5.164], [0.542, 2.653, 9.662], [3.371, 5.82, 8.32], [4.822, 3.277, 6.608], [7.117, 3.914, 8.718], [10.244, 0.039, 11.475], [1.555, 5.878, 6.054], [6.715, 6.243, 10.712], [3.652, 4.265, 8.737], [3.831, 10.454, 5.177], [1.917, 5.953, 7.635], [3.85, 1.557, 8.387], [6.113, 4.17, 6.136], [1.26, 0.03, 10.884], [6.742, 7.644, 9.83], [8.708, 9.171, 13.564], [10.916, 7.218, 17.39], [1.891, 1.73, 6.03], [5.171, 9.845, 7.316], [1.54, 1.435, 10.112], [8.015, 0.734, 6.846], [0.844, 2.901, 6.534], [8.933, 1.672, 16.143], [9.223, 9.119, 5.679], [2.683, 10.059, 7.462], [0.941, 3.118, 8.148], [0.332, 8.121, 9.244], [7.85, 8.657, 9.197], [2.395, 0.167, 5.975], [2.545, 5.61, 11.437], [5.002, 10.217, 12.456], [8.362, 2.306, 6.667], [1.285, 9.148, 10.046], [4.749, 7.971, 5.258], [0.517, 7.113, 5.796], [4.431, 6.442, 5.643], [9.268, 8.017, 9.626], [0.293, 8.938, 7.795], [9.587, 1.938, 9.915], [5.069, 9.499, 5.716], [6.388, 8.108, 15.166], [11.211, 3.611, 17.493], [7.698, 4.604, 17.352], [4.664, 9.163, 22.678], [5.782, 7.415, 22.967], [7.147, 0.412, 24.439], [3.026, 6.228, 14.24], [4.663, 5.668, 22.678], [5.78, 0.414, 22.964], [5.705, 4.734, 16.603], [8.479, 0.314, 20.296], [8.445, 9.157, 24.068], [4.664, 2.166, 22.676], [9.723, 4.875, 17.967], [9.915, 5.661, 22.679], [7.191, 2.158, 22.481], [9.59, 0.408, 24.489], [3.002, 7.338, 16.805], [10.13, 0.091, 19.028], [3.197, 9.162, 24.071], [9.624, 6.728, 18.957], [4.34, 3.916, 24.491], [0.629, 8.029, 14.693], [2.084, 5.111, 18.382], [9.589, 3.906, 24.488], [5.779, 3.916, 22.964], [9.594, 7.41, 24.495], [8.442, 2.157, 24.065], [2.088, 7.951, 18.438], [8.382, 7.021, 20.611], [3.319, 3.467, 20.488], [3.194, 2.164, 24.066], [2.471, 5.399, 20.422], [1.898, 3.914, 24.44], [9.916, 9.157, 22.678], [4.455, 9.316, 20.191], [7.764, 4.181, 19.444], [11.034, 7.409, 22.97], [11.03, 3.909, 22.965], [1.945, 9.152, 22.487], [8.445, 5.658, 24.068], [10.591, 2.106, 18.832], [7.637, 8.949, 20.398], [4.346, 7.416, 24.497], [4.899, 2.157, 20.317], [11.334, 6.818, 20.044], [6.238, 9.287, 18.973], [3.234, 7.505, 20.201], [7.193, 9.156, 22.483], [7.152, 7.41, 24.441], [1.645, 6.604, 15.614], [5.844, 3.914, 20.918], [7.148, 3.912, 24.439], [3.194, 5.664, 24.07], [3.364, 0.76, 20.243], [1.941, 2.158, 22.483], [2.406, 2.512, 18.037], [1.71, 2.129, 20.282], [7.192, 5.659, 22.482], [8.809, 3.483, 12.988], [1.942, 5.658, 22.485], [0.886, 3.963, 20.821], [11.127, 0.47, 20.79], [4.34, 0.415, 24.489], [9.914, 2.157, 22.675], [3.712, 9.307, 18.393], [1.903, 7.409, 24.446], [1.899, 0.414, 24.44], [5.777, 0.319, 20.889], [6.641, 5.756, 20.277], [5.873, 7.692, 20.867], [11.03, 0.408, 22.965], [1.182, 9.713, 18.22], [3.476, 0.697, 17.276], [7.376, 6.351, 18.378], [9.79, 7.738, 12.668], [9.157, 8.743, 18.959], [6.838, 9.476, 12.97], [7.894, 2.609, 16.927], [10.394, 2.365, 16.078], [10.336, 4.063, 14.199], [5.85, 3.527, 15.019], [6.314, 8.562, 17.109], [6.296, 2.448, 13.413], [10.065, 9.327, 15.787], [5.225, 2.294, 18.407], [7.702, 5.926, 13.896], [8.417, 5.261, 15.608], [4.23, 0.369, 14.677], [4.038, 4.128, 17.986], [10.556, 5.909, 12.213], [1.138, 4.63, 15.697], [9.114, 0.246, 16.961], [4.699, 7.133, 14.714], [4.551, 5.742, 19.624], [8.127, 2.32, 20.109]]}, "run_times": ["melt and quench of 2 cells with the learned potential PET-MAD, 64 runs (168 atoms): 2,185 to 7,542 s each on 4 vCPUs (AMD EPYC, Intel Xeon).", "r²SCAN relaxation, 117 runs (168 atoms): 182 to 1,627 s each on 16 vCPUs (AMD EPYC, Intel Xeon).", "HSE06 single point, 3 runs (168 atoms): 560 to 1,955 s each on 16 vCPUs (AMD EPYC, Intel Xeon)."]}